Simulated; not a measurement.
{"formula": "Na2Sr3PbO6", "space_group": "C2/m", "property": "effective masses", "method": {"name": "r²SCAN without spin–orbit coupling or phonons, as the bare bands' conductivity masses, averaged over each edge's carriers at 300 K", "program": "The DFT code and BoltzTraP2 26.3.1", "known_error": "We have no test on bands as narrow as its holes', whose masses depend strongly on the functional, and whose real carriers often hop as small polarons, while in our tests the electrons' masses of 12 semiconductors were 8% off HSE06's."}, "notes": ["A carrier's mass is the harmonic mean over directions.", "The distance to the next band is the least at one k-point, among the states within 0.1 eV of the edge.", "Coordinates of k are in the reciprocal axes of the conventional cell.", "The remaining notes are on the crystal's structure and ground state.", "The gap in r²SCAN is typically 20 to 30% too narrow, by our tests."], "caution": "Some of these results are doubtful; see the notes after them.", "structure": {"cell": {"a": 6.147, "b": 10.614, "c": 5.901, "beta": 110.17}, "sites": [["Na", "4g", 0, 0.1657, 0], ["Sr", "2c", 0, 0, 0.5], ["Sr", "4h", 0, 0.3264, 0.5], ["Pb", "2b", 0, 0.5, 0], ["O", "4i", 0.2785, 0, 0.2372], ["O", "8j", 0.2315, 0.3473, 0.2357]], "relaxed_in": "r²SCAN", "starting_structure": "a calculated one from the Alexandria database"}, "values": {"electron_mass_mₑ": 0.46, "electron_masses_by_direction_mₑ": {"at 9° from c": 0.41, "at 9° from the normal to the bc plane": 0.47, "along b": 0.52}, "electron_density_of_states_mass_mₑ": 0.44, "effective_density_of_conduction_states_at_300_K_per_cm3": 7.4e+18, "conduction_bottom_at": "Γ", "distance_to_the_next_conduction_band_eV": 4.43, "hole_mass_mₑ": 3.7, "hole_masses_by_direction_mₑ": {"at 19° from the normal to the ab plane": 2.4, "along b": 4.4, "at 19° from a": 6.0}, "hole_density_of_states_mass_mₑ": 9.3, "effective_density_of_valence_states_at_300_K_per_cm3": 7.1e+20, "valence_top_at": "near k = (0, 0.33, 0)", "distance_to_the_next_valence_band_eV": 0.0}, "ground_state": {"method": "r²SCAN", "program": "dft", "energy_above_hull_meV_per_atom": 56, "magnetic_order": "none"}, "notes_on_the_results": {"notes": ["HSE06 puts the valence top at zone-boundary point k = (0, 1, 0.5), so the holes' masses may differ from these."]}, "run_times": {"this_property": ["r²SCAN single point with band energies, 5 runs (12 atoms, 60 k-points): from 7 s (bands at 94 k-points) to 19 s (bands at 320 k-points) on 16 vCPUs (Intel Xeon), summing to 66 s.", "r²SCAN single point with band energies (12 atoms, 60 k-points, bands at 1 k-point): 14 s on 4 vCPUs (Intel Xeon).", "BoltzTraP2, band interpolation and Boltzmann transport (12 atoms, 8 bands, 619 irreducible k-points): 8 s on 4 vCPUs (AMD EPYC).", "Together these used 19 vCPU-minutes."]}}